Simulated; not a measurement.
{"formula": "Th(SeO3)(SeO4)", "space_group": "P2_1/c", "property": "band gap", "method": {"name": "HSE06, without phonons or spin–orbit coupling, but for the values that name the coupling", "program": "dft", "known_error": "In our tests on crystals other than halides to which it gave 4 to 6 eV, HSE06 missed 14 measured band gaps by 0.4 eV on average, nearly always too narrow, and 28 edges of absorption by as much, either way."}, "notes": ["HSE06's band edges were sought on its k-mesh, at points where the ground state's bands lie at or near their edges, and where its own levels pointed to a narrower gap. So a place that symmetry doesn't fix is usually taken from those bands, and is only rough.", "The change that spin–orbit coupling makes to the gap is from HSE06 made self-consistent with it.", "Coordinates of k are in the reciprocal axes of the conventional cell."], "structure": {"cell": {"a": 7.087, "b": 9.556, "c": 9.084, "beta": 103.36}, "sites": [["Th", "4e", 0.2083, 0.0399, 0.3655], ["Se", "4e", 0.1213, 0.6815, 0.5183], ["Se", "4e", 0.3283, 0.0949, 0.7483], ["O", "4e", 0.0449, 0.585, 0.3679], ["O", "4e", 0.0568, 0.2349, 0.9072], ["O", "4e", 0.1058, 0.0598, 0.6262], ["O", "4e", 0.252, 0.691, 0.9748], ["O", "4e", 0.269, 0.5885, 0.6483], ["O", "4e", 0.3367, 0.2286, 0.2554], ["O", "4e", 0.4495, 0.061, 0.6082]], "relaxed_in": "r²SCAN", "starting_structure": "a calculated one from the Materials Project"}, "values": {"band_gap_eV": 5.97, "gap_type": "indirect, but nearly direct", "valence_top_at": "near k = (0.2, 0, −0.2)", "conduction_bottom_at": "zone-boundary point k = (0.5, 0, 0)", "least_direct_gap_eV": 5.99, "least_direct_gap_at": "Γ", "band_gap_with_spin_orbit_eV": 5.97, "least_direct_gap_with_spin_orbit_eV": 5.99}, "ground_state": {"method": "r²SCAN", "program": "dft", "energy_above_hull_meV_per_atom": 0, "band_gap_eV": 4.78, "band_gap_with_spin_orbit_eV": 4.79, "magnetic_order": "none"}, "run_times": {"this_property": ["HSE06 single point with band energies (40 atoms, 12 k-points, bands at 8 k-points): 1.7 min on 16 vCPUs (AMD EPYC).", "HSE06 single point with band energies (40 atoms, 8 k-points, bands at 1 k-point): 27 s on 16 vCPUs (AMD EPYC).", "HSE06+SOC single point with band energies (40 atoms, 8 k-points, bands at 1 k-point): 2.4 min on 32 vCPUs (AMD EPYC).", "Together these used 1.8 vCPU-hours."]}}